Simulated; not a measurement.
{"material": "amorphous As₂₄Ga₁₄Sb₁₄Se₄₈", "family": "infrared chalcogenide glasses", "design": {"base": "Se", "second": "Ga", "second_percent": 14, "third": "As", "third_percent": 24, "fourth": "Sb", "fourth_percent": 14}, "nominal_atomic_percent": {"As": 24.0, "Ga": 14.0, "Sb": 14.0, "Se": 48.0}, "method": "One cell of this glass, which learned potentials quenched from the melt and DFT then relaxed. One cell's values scatter about the glass's. The melts were cooled under a load, which was chosen to bring six trial glasses near their measured densities. So fast a quench leaves more disorder than a real glass has, and the composition may really crystallise or unmix. VASP then calculated the cells in r²SCAN+rVV10 at one k-point, without spin. A learned potential proposes how the ions follow a strain or a field, and directions in which it slides are pinned. That can leave one cell's modulus a fifth too high. The moduli are Voigt's averages, an upper bound. Neighbours are counted within 0.4 Å of the sum of their covalent radii but not across four-membered rings, and their means are over the atoms. The mean bond length averages each kind of bond's median. The formation energy is from the elements' crystals and molecules, with no correction. The electrons' responses are plain r²SCAN's. The spectrum is of independent electrons on a finer mesh, with the empty bands raised by HSE06's shift. Tauc's line is fitted where α is 100,000 to 400,000 per cm. The index is at 1550 nm, from that spectrum alone. The index leaves out the defects' absorption, below the Tauc gap or under 0.25 eV in r²SCAN. A nearly gapless cell's index can be a fifth from the others'.", "check_against_measurements": {"summary": "Against measurements on chalcogenide films and glasses, this method's mean error, and its root-mean-square error in a change, were: density 3% low and 4% (32 cases, and 1 with no value); Young's modulus 14% low and 20% (32 cases); index 7% high and 11% (18 cases); dielectric constant κ 4% high and 24% (8 cases, and 2 with no value); Tauc gap 22% low and 29% (27 cases). Over amorphous materials of all sorts, they were 1% high and 2% for 50 bond lengths, and 1% high and 13% for 53 coordination numbers. Between like materials the Tauc gap did no better than predicting no change. There were too few cases to judge dielectric constant κ. No formation energy or thermal conductivity was compared.", "properties": {"density": {"bar": "met", "least_change_taken_as_resolved": "10%"}, "Young's modulus": {"bar": "missed, with an error in a change of 20%, against a bar of 13% and 44% for predicting no change", "least_change_taken_as_resolved": "22%"}, "refractive index": {"bar": "missed, with an error in a change of 11%, against a bar of 3.5% and 22% for predicting no change", "least_change_taken_as_resolved": "13%"}, "mean bond length": {"bar": "missed, with an error in a change of 2.7% among films, against a bar of 2% and 22% for predicting no change", "least_change_taken_as_resolved": "4%"}, "mean coordination number": {"bar": "missed, with an error in a change of 13% (15% among films), against a bar of 10% and 69% for predicting no change", "least_change_taken_as_resolved": "17%"}}, "failed": {"Tauc gap, between like materials": "an error in a change of 29%, against a bar of 9% and 24% for predicting no change"}}, "atoms_in_the_cell": {"As": 24, "Ga": 14, "Sb": 14, "Se": 48}, "density_g_per_cm3": 4.893, "youngs_modulus_gpa": 21.979, "mean_coordination": 2.82, "mean_bond_length_angstrom": 2.507, "formation_energy_ev_per_atom": -0.241, "bulk_modulus_gpa": 17.061, "shear_modulus_gpa": 8.55, "failures": [], "structure_from_the_learned_potential": {"cubic_cell_side_angstrom": 14.031, "positions_angstrom": {"As": [[13.159, 11.813, 12.674], [0.756, 4.749, 4.734], [3.313, 10.333, 3.826], [3.76, 7.733, 5.799], [9.849, 5.875, 9.626], [8.939, 11.3, 11.165], [4.421, 9.689, 0.257], [12.496, 4.129, 5.524], [3.854, 11.615, 1.78], [11.874, 7.942, 4.808], [12.152, 6.332, 6.632], [0.61, 6.336, 6.675], [3.27, 10.297, 12.167], [2.748, 12.79, 12.255], [5.363, 10.536, 10.669], [12.459, 10.168, 10.662], [4.244, 4.603, 9.111], [0.632, 9.264, 13.966], [12.648, 9.394, 1.395], [10.608, 9.742, 5.948], [5.989, 0.545, 2.978], [8.666, 8.507, 6.876], [6.271, 1.449, 0.628], [1.02, 12.718, 14.026]], "Ga": [[8.666, 8.151, 3.293], [12.782, 2.164, 2.618], [9.354, 3.003, 4.036], [9.039, 3.938, 12.344], [4.367, 4.482, 0.921], [12.86, 3.832, 12.044], [8.855, 0.346, 5.675], [6.628, 6.078, 4.61], [0.629, 4.888, 1.049], [8.083, 5.299, 1.227], [7.333, 13.163, 8.397], [7.509, 2.658, 9.265], [13.823, 0.507, 10.568], [0.099, 1.015, 0.061]], "Sb": [[6.174, 5.643, 10.791], [6.455, 12.103, 2.021], [0.347, 8.953, 4.807], [3.215, 8.836, 8.234], [8.093, 13.882, 11.657], [1.152, 4.482, 8.589], [5.541, 9.674, 5.218], [2.478, 12.145, 5.699], [2.535, 8.078, 1.424], [11.465, 13.215, 3.881], [3.88, 1.176, 8.24], [4.362, 2.705, 4.639], [11.502, 3.167, 8.771], [0.004, 7.382, 12.139]], "Se": [[13.736, 10.786, 3.046], [8.937, 6.614, 5.336], [11.646, 8.471, 12.085], [6.075, 5.907, 0.056], [13.287, 0.865, 4.536], [0.385, 9.104, 10.047], [9.598, 7.134, 1.424], [6.88, 3.105, 11.553], [8.538, 11.163, 8.835], [5.507, 8.384, 9.419], [2.528, 6.204, 9.979], [5.163, 5.909, 6.45], [3.618, 0.612, 3.259], [9.959, 8.15, 8.921], [4.217, 11.247, 7.446], [5.889, 13.645, 10.287], [11.398, 4.151, 3.334], [12.979, 5.159, 9.948], [12.617, 5.314, 13.863], [7.291, 4.134, 3.277], [13.305, 1.386, 8.405], [6.189, 7.976, 3.139], [1.018, 2.635, 1.79], [6.061, 13.226, 13.7], [0.464, 10.755, 6.676], [9.328, 3.386, 0.539], [5.918, 2.606, 7.524], [3.504, 2.668, 10.33], [7.117, 10.083, 12.217], [9.239, 2.649, 6.355], [3.709, 4.811, 3.213], [9.179, 6.272, 11.877], [9.069, 0.8, 9.178], [7.757, 5.148, 8.626], [11.858, 1.054, 0.755], [9.203, 0.688, 3.225], [0.103, 6.257, 2.974], [6.749, 13.349, 6.128], [11.592, 11.326, 0.362], [2.387, 2.399, 6.371], [1.488, 12.88, 10.171], [9.315, 10.337, 4.007], [10.69, 12.999, 6.33], [4.121, 2.257, 0.036], [2.518, 5.831, 13.852], [11.905, 13.547, 11.647], [10.87, 2.611, 11.356], [0.654, 2.273, 12.062]]}}, "structure_relaxed_by_dft": {"cubic_cell_side_angstrom": 14.106, "positions_angstrom": {"As": [[13.256, 11.884, 12.707], [0.703, 4.807, 4.734], [3.41, 10.319, 3.889], [3.854, 7.759, 5.814], [9.88, 5.878, 9.683], [8.936, 11.373, 11.173], [4.415, 9.734, 0.248], [12.543, 4.187, 5.596], [3.834, 11.639, 1.83], [11.967, 8.045, 4.831], [12.236, 6.422, 6.664], [0.623, 6.367, 6.694], [3.271, 10.4, 12.228], [2.819, 12.924, 12.39], [5.365, 10.604, 10.742], [12.527, 10.201, 10.73], [4.342, 4.642, 9.248], [0.677, 9.306, 13.9], [12.812, 9.383, 1.309], [10.653, 9.787, 6.057], [5.998, 0.579, 2.974], [8.729, 8.469, 6.98], [6.273, 1.473, 0.59], [1.032, 12.813, 0.012]], "Ga": [[8.771, 8.138, 3.376], [12.845, 2.197, 2.652], [9.427, 2.981, 4.077], [9.114, 3.932, 12.426], [4.378, 4.506, 0.915], [12.916, 3.855, 12.09], [8.859, 0.335, 5.724], [6.725, 6.05, 4.695], [0.593, 4.949, 1.039], [8.157, 5.299, 1.256], [7.293, 13.247, 8.407], [7.501, 2.686, 9.308], [13.937, 0.525, 10.667], [0.088, 1.038, 0.08]], "Sb": [[6.225, 5.668, 10.99], [6.417, 12.185, 2.041], [0.384, 9.005, 4.858], [3.215, 8.835, 8.233], [8.093, 13.971, 11.647], [1.085, 4.444, 8.582], [5.655, 9.693, 5.277], [2.619, 12.183, 5.733], [2.488, 8.124, 1.363], [11.549, 13.347, 3.949], [3.872, 1.238, 8.197], [4.385, 2.798, 4.618], [11.522, 3.096, 8.833], [0.009, 7.399, 12.1]], "Se": [[14.048, 10.719, 2.921], [9.041, 6.586, 5.434], [11.723, 8.492, 12.156], [6.132, 5.925, 0.09], [13.337, 0.956, 4.619], [0.386, 9.188, 10.056], [9.672, 7.132, 1.48], [6.932, 3.114, 11.632], [8.398, 11.191, 8.875], [5.436, 8.405, 9.568], [2.526, 6.209, 9.892], [5.163, 5.841, 6.469], [3.622, 0.674, 3.256], [10.058, 8.173, 9.005], [4.292, 11.219, 7.503], [5.862, 13.79, 10.292], [11.45, 4.169, 3.384], [13.024, 5.141, 9.972], [12.667, 5.372, 13.885], [7.365, 4.132, 3.304], [13.363, 1.351, 8.488], [6.289, 7.952, 3.217], [0.994, 2.689, 1.796], [6.085, 13.302, 13.757], [0.472, 10.943, 6.6], [9.381, 3.376, 0.552], [5.925, 2.67, 7.545], [3.42, 2.681, 10.311], [7.129, 10.186, 12.301], [9.22, 2.647, 6.388], [3.676, 4.869, 3.182], [9.246, 6.274, 11.948], [9.067, 0.812, 9.206], [7.744, 5.199, 8.724], [11.931, 1.023, 0.822], [9.27, 0.656, 3.266], [0.023, 6.322, 2.95], [6.723, 13.433, 6.134], [11.728, 11.353, 0.351], [2.414, 2.609, 6.37], [1.594, 13.034, 10.284], [9.457, 10.339, 4.039], [10.711, 13.084, 6.379], [4.096, 2.278, 0.038], [2.541, 5.89, 13.918], [11.998, 13.65, 11.744], [10.936, 2.591, 11.429], [0.655, 2.319, 12.164]]}}, "run_times": ["melt and quench on a learned NEP in LAMMPS, and an anneal on PET-MAD-S 1.6, 6 runs (100 atoms): 1,082 to 1,178 s each on 4 vCPUs (AMD EPYC).", "r²SCAN+rVV10 relaxation in VASP, 6 runs (100 atoms): 430 to 1,835 s each on 16 vCPUs (AMD EPYC, Intel Xeon).", "r²SCAN response to a field in VASP, with no result: 70 s on 16 vCPUs (Intel Xeon).", "r²SCAN+rVV10 elastic constants in VASP, 6 runs (100 atoms): 543 to 880 s each on 16 vCPUs (Intel Xeon).", "HSE06 levels in VASP, 4 runs (100 atoms): 119 to 161 s each on 16 vCPUs (Intel Xeon).", "r²SCAN optical spectrum in VASP, 4 runs (100 atoms): 397 to 572 s each on 16 vCPUs (AMD EPYC, Intel Xeon).", "r²SCAN response to a field in VASP, 3 runs (100 atoms): 1,205 to 2,407 s each on 16 vCPUs (AMD EPYC, Intel Xeon).", "r²SCAN+rVV10 force constants in VASP, 3 runs (100 atoms): 407 to 481 s each on 16 vCPUs (AMD EPYC, Intel Xeon)."]}